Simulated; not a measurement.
{"formula": "MnPd5In4", "space_group": "P4/mmm", "property": "plasma frequency and Fermi velocity", "method": {"name": "r²SCAN", "program": "The DFT code and BoltzTraP2 26.3.1", "known_error": "In our tests on 28 metals, its plasma frequencies missed the measured ones by 13% in the median and were mostly too high, most of all in the magnets Fe and FeSn, at 1.7 and 2.6 times the measured."}, "notes": ["BoltzTraP2 interpolated the bands from 795 irreducible k-points. The sums over the Fermi surface are at 300 K, without spin–orbit coupling. The plasma frequency is Drude's, unscreened. All electrons are taken to have one mean free path λ, which isn't calculated. Correlations that make electrons heavier are left out.", "These are the figures of the magnetic order that is given, and can change much with that order.", "The remaining notes are on the crystal's structure and ground state.", "r²SCAN can give a metal moments that are too large, or that the real one lacks, and can choose the wrong order."], "values": {"plasma_frequency_eV": 6.54, "rms_fermi_velocity_1e5_m_per_s": 8.89, "resistivity_times_mean_free_path_1e-16_ohm_m2": 10.7, "lowest_plasma_frequency_eV": 5.91, "highest_plasma_frequency_eV": 6.83, "resistivity_times_mean_free_path_along_best_axis_1e-16_ohm_m2": 9.66, "resistivity_times_mean_free_path_along_worst_axis_1e-16_ohm_m2": 13.4, "spin_polarisation_of_current_percent": 17}, "structure": {"cell": {"a": 3.249, "c": 16.066}, "sites": [["Mn", "1a", 0, 0, 0], ["Pd", "1d", 0.5, 0.5, 0.5], ["Pd", "2h", 0.5, 0.5, 0.0922], ["Pd", "2h", 0.5, 0.5, 0.2946], ["In", "2g", 0, 0, 0.1919], ["In", "2g", 0, 0, 0.3972]], "relaxed_in": "r²SCAN", "starting_structure": "a calculated one from the Alexandria database"}, "ground_state": {"method": "r²SCAN", "program": "dft", "energy_above_hull_meV_per_atom": 18, "magnetic_order": "ferromagnetic"}, "notes_on_the_results": {"notes": ["The plasma frequency is 6.83 eV in the ab plane and 5.91 along c, with a root mean square of 6.54.", "The resistivity times λ is 9.66 × 10⁻¹⁶ Ω m² in the ab plane and 13.4 along c, with a harmonic mean of 10.7.", "The mean plasma frequency is 5.00 eV for the majority spin and 4.22 eV for the minority spin, which add in squares. In these sums the two spins have 0.16 and 0.19 states per eV and atom, with root-mean-square velocities of 10.1 and 7.77 × 10⁵ m/s. With one relaxation time, the current's spin polarisation is 17%, in favour of the majority spin."]}, "run_times": {"this_property": ["r²SCAN single point with band energies, 8 runs (10 atoms, 648 k-points, spin-polarised): from 18 s (bands at 56 k-points) to 42 s (bands at 320 k-points) on 16 vCPUs (AMD EPYC), summing to 4.3 min.", "BoltzTraP2, band interpolation and Boltzmann transport, 4 runs (10 atoms, 14 bands): from 25 s (56 irreducible k-points) to 35 s (795 irreducible k-points) on 4 vCPUs (AMD EPYC), summing to 1.9 min.", "Together these used 76 vCPU-minutes."]}}